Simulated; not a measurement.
{"formula": "BN", "space_group": "F-43m", "property": "the optical frequencies, with the atoms that move in each", "method": {"name": "lattice dynamics at Γ, starting from the crystal as relaxed in LAK", "program": "VASP 6.6.1", "run_in": "LAK", "as_run": ["VASP calculated the vibrations at Γ from displacements in LAK, for the relaxed crystal."], "in_general": "The harmonic frequencies at the zone centre of the primitive cell are calculated in the ground state's own method and magnetic order, for a metal or an insulator. They leave out the longitudinal shift, anharmonicity and the rest of the zone, so they can't show that a crystal is stable. Against 15 or more crystals' measurements, r²SCAN's and HSE06's highest frequency was typically 2 or 3% off, more if soft. Our DFT code gives the force constants, or VASP the forces on displaced atoms, from which our own scripts take them. The scripts impose the crystal's symmetry and the acoustic sum rule, and find the modes."}, "notes": ["VASP calculated the vibrations at Γ from displacements in LAK, for the relaxed crystal."], "values": {"lowest_optical_vibration_at_Γ_in_cm⁻¹": 1048, "highest_vibration_at_Γ_without_the_longitudinal_shift_in_cm⁻¹": 1048}, "structure": {"cell": {"a": 3.625}, "sites": [["B", "4a", 0, 0, 0], ["N", "4c", 0.25, 0.25, 0.25]], "relaxed_in": "LAK", "starting_structure": "a measured one from the Crystallography Open Database"}, "notes_on_the_results": {"notes": ["Optical vibrations at Γ in cm⁻¹: 1048 (×3). Its kinetic energy is 56% B and 44% N. In a polar crystal these are the transverse frequencies.", "Each element's frequency in cm⁻¹, if one of its atoms moved in every primitive cell, all in step, with the other atoms held, as a root mean square over sites and directions: B 787 and N 692. That leaves out the forces between an atom and its own copies, the nearest 2.6 Å away, so an atom that moved alone could be far faster. The root mean square of all the frequencies at Γ, with the three acoustic ones as zero, is 741 cm⁻¹."]}, "run_times": {"this_calculation": ["VASP, LAK forces in one displaced cell for Γ phonons, 2 runs (2 atoms, 9×9×9 k-mesh): 15 to 18 s each on 16 vCPUs (Intel Xeon)."]}}